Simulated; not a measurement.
{"formula": "SrCa3Cu2O6", "space_group": "Cm", "property": "magnetic ground state among collinear orders", "method": {"name": "r²SCAN", "program": "dft", "known_error": "On insulators without a U in our tests, it told rightly whether a magnet has a net moment or is an antiferromagnet in 124 of 135, missed measured ordered moments by 0.4 μB on average, and gave an order to 9 of 22 that really have none. Its competing phases and elements may have used one too. Put on one zero, their energies agreed within 0.13 meV per atom in nine of ten, but about one magnetic run in fifty ended in another state."}, "notes": ["The moments are spins alone, and a site's is that within a sphere whose radius is about 0.4 of its atom's shortest bond.", "A label such as Cu1 counts that element's sites, in the structure's order."], "caution": "Some of these results are doubtful; see the notes after them.", "values": {"magnetic_order": "antiferromagnetic", "kind_of_order_is_decided_in_this_method": true, "net_moment_μB_per_formula_unit": 0.0, "site_moments_μB": {"Cu1": [0.47, -0.47], "Cu2": [0.48, -0.48], "O3": [0.07, -0.07], "O4": [0.07, -0.07], "O5": [0.08, -0.08], "O6": [0.08, -0.08]}, "list_of_orders": [{"order": "the ground state's order (spins opposed in all of the Cu1–Cu2 pairs at 3.20 Å, all at 3.44 Å, all of the Cu1–Cu1 pairs at 3.82 Å, all of the Cu2–Cu2 pairs at 3.82 Å and half of the Cu1–Cu2 pairs at 6.57 Å)", "energy_meV_per_magnetic_atom": -98}, {"order": "spins opposed in all of the Cu1–Cu2 pairs at 3.20 Å, none at 3.44 Å, all of the Cu1–Cu1 pairs at 3.82 Å, all of the Cu2–Cu2 pairs at 3.82 Å and half of the Cu1–Cu2 pairs at 6.57 Å", "energy_meV_per_magnetic_atom": -97}, {"order": "spins opposed in none of the Cu1–Cu2 pairs at 3.20 Å, all at 3.44 Å, all of the Cu1–Cu1 pairs at 3.82 Å, all of the Cu2–Cu2 pairs at 3.82 Å and half of the Cu1–Cu2 pairs at 6.57 Å", "energy_meV_per_magnetic_atom": -97}, {"order": "no moments", "energy_meV_per_magnetic_atom": 0}]}, "structure": {"cell": {"a": 12.707, "b": 3.81, "c": 6.638, "beta": 105.09}, "sites": [["Sr", "2a", 0, 0, 0], ["Ca", "2a", -0.0013, 0, 0.4995], ["Ca", "2a", 0.2966, 0, 0.1508], ["Ca", "2a", 0.2977, 0, 0.6468], ["Cu", "2a", 0.6478, 0, 0.8145], ["Cu", "2a", 0.6495, 0, 0.334], ["O", "2a", 0.1521, 0, 0.3342], ["O", "2a", 0.151, 0, 0.816], ["O", "2a", 0.4887, 0, 0.2563], ["O", "2a", 0.4881, 0, 0.7321], ["O", "2a", 0.8043, 0, 0.9033], ["O", "2a", 0.8082, 0, 0.4039]], "relaxed_in": "r²SCAN", "starting_structure": "a calculated one from the Materials Project"}, "ground_state": {"method": "r²SCAN", "program": "dft", "energy_above_hull_meV_per_atom": 11}, "notes_on_the_results": {"notes": ["By their coarse meshes of k-points, the list's energies can be several meV off.", "Spins are opposed in all of the Cu1–Cu2 pairs at 3.19 Å and in all at 3.44 Å. The pairs that O bridges at over 140° are Cu–O–Cu at 3.81 Å (178°), all opposed.", "This is the lowest state found from 15 collinear starts. The list's distances and energies, per Cu, are from rougher runs with fewer k-points, on the structure relaxed from parallel spins. With the two compared states relaxed and with the full k-points, this state lies 82 meV per Cu below the state without moments. The list leaves out further states, from −96 up. In the list, the state at 0 is a metal.", "Without a U, the gap in r²SCAN of a compound with moments on an open d shell can be several times too narrow."]}}